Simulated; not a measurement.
{"formula": "Sc2S3", "space_group": "P-3m1", "property": "electric field gradients and quadrupole couplings", "method": {"name": "r²SCAN+rVV10", "program": "dft", "known_error": "In our tests on 74 crystals, 83 quadrupole couplings of various elements lay typically 10% from the measured ones, and within 25% four times in five, though small ones can be far off."}, "notes": ["The gradients are for atoms at rest. Vzz is the tensor's principal value of largest size. A coupling is the size of eQVzz/h, for the isotope's tabulated quadrupole moment Q (Stone, IAEA, INDC(NDS)-0833, 2021). A site's number counts its element's sites in the structure's order.", "The remaining notes are on the crystal's structure and ground state.", "The gap in r²SCAN+rVV10 is typically 20 to 30% too narrow, by our tests."], "caution": "The crystal's structure or ground state is in some doubt; see the notes after the results.", "structure": {"cell": {"a": 3.719, "c": 8.992}, "sites": [["Sc", "2d", "1/3", "2/3", 0.1885], ["S", "1a", 0, 0, 0], ["S", "2d", "1/3", "2/3", 0.6762]], "relaxed_in": "r²SCAN+rVV10", "starting_structure": "a calculated one from the Open Quantum Materials Database"}, "values": {"sites": {"Sc": {"Vzz_1e21_V_per_m2": 1.57, "asymmetry": 0.0, "Vzz_axis": "along c", "isotope": "45Sc", "quadrupole_coupling_size_MHz": 8.38, "highest_NQR_line_MHz": 1.8}, "S1": {"Vzz_1e21_V_per_m2": -0.89, "asymmetry": 0.0, "isotope": "33S", "quadrupole_coupling_size_MHz": 1.5, "highest_NQR_line_MHz": 0.749}, "S2": {"Vzz_1e21_V_per_m2": 0.68, "asymmetry": 0.0, "isotope": "33S", "quadrupole_coupling_size_MHz": 1.13, "highest_NQR_line_MHz": 0.567}}}, "ground_state": {"method": "r²SCAN+rVV10", "program": "dft", "energy_above_hull_meV_per_atom": 80, "magnetic_order": "none"}, "notes_on_the_results": {"notes": ["The remaining notes are on the crystal's structure and ground state.", "The crystal lies 80 meV per atom above another structure of this formula, one from the Materials Project in space group Fddd."]}, "run_times": {"this_property": ["r²SCAN+rVV10 single point with electric field gradients (5 atoms, 450 k-points): 7 s on 4 vCPUs (AMD EPYC)."]}}